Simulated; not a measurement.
{"formula": "Tl5PuTe4", "space_group": "C2/m", "property": "altermagnetism and spin splitting", "method": {"name": "r²SCAN+rVV10", "program": "dft", "known_error": "Its classing of a given order agreed with a second analysis for all 137 antiferromagnets in our tests, so it is as sure as the calculated order and structure."}, "notes": ["The values leave out spin–orbit coupling.", "The remaining notes are on the crystal's structure and ground state.", "A partly filled 5f shell has several states in r²SCAN, and a calculation can end in one that is up to 0.1 eV per atom above the lowest, with another gap and another ranking of the magnetic orders.", "The moments on plutonium are the spins alone, without the orbital moment, which opposes the spin and is usually as large or larger. The real moments on plutonium, and their order, may be quite different, or they may vanish. With five 5f electrons plutonium's real moment is about 1 μB at most, and with six it is zero, so a larger spin here doesn't mean a larger real moment.", "The ground state's band edges weren't searched for again with spin–orbit coupling, so its gap with that may be too wide. The ground state's two gaps alone don't show whether spin–orbit coupling has inverted the bands.", "With moments on an open 5f shell, the gap in r²SCAN+rVV10 was typically one to two thirds of HSE06's in our tests, both without spin–orbit coupling, which may narrow them.", "With spin–orbit coupling a gap in r²SCAN+rVV10 is usually too narrow, unless the bands are inverted, so it needn't be nearer the real one than the gap without.", "r²SCAN+rVV10 can choose the wrong magnetic order, or give one to a crystal that really has none."], "structure": {"cell": {"a": 18.15, "b": 4.688, "c": 8.865, "beta": 112.91}, "sites": [["Tl", "2a", 0, 0, 0], ["Tl", "4i", 0.2687, 0, 0.3796], ["Tl", "4i", 0.3617, 0, 1.0018], ["Pu", "2c", 0, 0, 0.5], ["Te", "4i", 0.1677, 0, 0.786], ["Te", "4i", 0.4432, 0, 0.672]], "relaxed_in": "r²SCAN+rVV10", "starting_structure": "a calculated one from the Alexandria database"}, "values": {"is_altermagnet": false, "largest_spin_moment_within_a_sphere_μB": 4.99}, "ground_state": {"method": "r²SCAN+rVV10", "program": "dft", "energy_above_hull_meV_per_atom": 33, "magnetic_order": "antiferromagnetic"}, "notes_on_the_results": {"notes": ["In the calculated order, spins are opposed in all of the Pu–Pu pairs at 4.69 Å. The real crystal's pattern can be another.", "It isn't an altermagnet, since a translation takes one spin's atoms to the other's, which makes the two spins' bands the same at every k-point. None of the orders that were searched is one."]}}